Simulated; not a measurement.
{"formula": "SrMoF5", "space_group": "C2/c", "property": "altermagnetism and spin splitting", "method": {"name": "r²SCAN+U (U = 2.7 eV on Mo)", "program": "dft", "known_error": "Its classing of a given order agreed with a second analysis for all 137 antiferromagnets in our tests, and r²SCAN overstated the largest splitting by 40% in the one metal that we set against photoemission (Yang et al., arXiv:2405.12575)."}, "notes": ["These values belong to the calculated collinear order, which may well not be the real one, and another order would have others.", "The remaining notes are on the crystal's structure and ground state.", "The gap in r²SCAN+U may be too narrow, but a U on Mo or W can also open a gap in a crystal that is really a metal.", "r²SCAN+U can choose the wrong magnetic order, or give one to a crystal that really has none."], "caution": "Some of these results are doubtful; see the notes after them.", "values": {"is_altermagnet": true, "largest_spin_moment_within_a_sphere_μB": 1.7, "wave_type": "d", "mean_splitting_in_the_top_1_eV_of_filled_states_eV": 0.015, "mean_splitting_in_the_bottom_1_eV_of_empty_states_eV": 0.014, "largest_splitting_in_those_filled_states_eV": 0.045, "is_clearly_below_other_sorts_of_order": false, "best_other_order_less_best_altermagnet_meV_per_magnetic_atom": 0.0}, "structure": {"cell": {"a": 6.599, "b": 9.137, "c": 8.836, "beta": 125.57}, "sites": [["Sr", "4e", 0, 0.1348, 0.25], ["Mo", "4c", 0.25, 0.25, 0], ["F", "4e", 0, 0.86, 0.25], ["F", "8f", -0.0503, 0.3067, 0.0043], ["F", "8f", 0.235, 0.0666, 0.1233]], "relaxed_in": "r²SCAN+U (U = 2.7 eV on Mo)", "starting_structure": "a calculated one from the Alexandria database"}, "ground_state": {"method": "r²SCAN+U", "program": "dft", "energy_above_hull_meV_per_atom": 51, "magnetic_order": "antiferromagnetic"}, "notes_on_the_results": {"notes": ["In the calculated order, spins are opposed in all of the Mo–Mo pairs at 3.67 Å. The real crystal's pattern can be another.", "It is an altermagnet, of d-wave type. No translation or inversion takes one spin's atoms to the other's, but a twofold rotation does. So the two spins' bands are split, with a sign that changes across two surfaces through Γ. Of the orders that were searched, the best that isn't an altermagnet lies within 0.5 meV per Mo of it, which is too close to rank. That compares the best order of each sort on the structure and k-points of the search's rougher runs, and so leaves out what each gains by relaxing. An order that alternates from cell to cell is no altermagnet. For each of the 5 distinct ways to double the cell, the one that is most like this order was also run, with no atom moved from this order's own relaxed structure. The lowest of those, which alternates across the (010) planes, lies within 0.5 meV per Mo of it, which is too close to rank. The energy that is given for the best other order counts the lowest of the doubled cells too.", "The splittings leave out spin–orbit coupling, and are between each band and the same band of the other spin at its k-point. A mean splitting is over a mesh of 1,009 k-points that is skewed to keep off the planes where symmetry allows no splitting. The largest splitting found in the top 1 eV of the filled states is 0.045 eV, between −0.04 and 0.00 eV from the valence top, at the zone-boundary point k = (0.5, 0.5, 0). Bands are paired in order of energy, which understates a splitting where they cross. Here k is in the reciprocal axes of the conventional cell.", "The remaining notes are on the crystal's structure and ground state.", "The crystal's relaxation moved far from the starting structure.", "Started from a learned potential's guess instead, DFT relaxes the crystal into another form, with space group C2/c and 13.50 Å³ per atom, which is 31 meV per atom lower, and which the energy above the hull doesn't count.", "Another structure of this formula, one built by analogy in space group C2/c too but with its atoms arranged differently, lies 26 meV per atom below the crystal."]}, "run_times": {"this_property": ["r²SCAN+U single point with band energies (14 atoms, 192 k-points, bands at 504 k-points, spin-polarised): 63 s on 16 vCPUs (Intel Xeon).", "r²SCAN+U single point, 6 runs (spin-polarised): from 26 s (14 atoms, 96 k-points) to 65 s (28 atoms, 48 k-points) on 16 vCPUs (Intel Xeon), summing to 3.9 min.", "Together these used 79 vCPU-minutes."]}}